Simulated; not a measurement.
{"formula": "HfZr3Co2", "space_group": "Fmm2", "property": "magnetocrystalline anisotropy and orbital moments", "method": {"name": "r²SCAN with spin–orbit coupling, in the projected form, by second variation, summed by tetrahedra, without the spins' canting", "program": "dft", "known_error": "On 20 ferromagnetic metals in our tests, given their measured structures and orders, it had the measured easy direction for 16 and the anisotropy constant within a factor of two for 10, but another order can reverse its sign. r²SCAN has no unique form for spins that can tilt. On 60 random magnets with small cells, in the DFT code but with smearing, older PAW data and coarser k-meshes, the spin–orbit part in its multicollinear form, which we trust less, differed from the projected form's by a median of 21%, and had the other sign for 6."}, "notes": ["The anisotropy is for 0 K, and includes the dipolar energy. We haven't tested the orbital moments against measurements.", "The remaining notes are on the crystal's structure and ground state.", "r²SCAN puts the magnetic metals Cr, Fe and Co too low in energy beside many of their compounds, so one that has been made can seem unstable, most of all where that element is among its competing phases.", "r²SCAN can give a metal moments that are too large, or that the real one lacks, and can choose the wrong order."], "caution": "Some of these results are doubtful; see the notes after them.", "structure": {"cell": {"a": 5.582, "b": 8.859, "c": 8.953}, "sites": [["Hf", "4a", 0, 0, 0], ["Zr", "4a", 0, 0, 0.3515], ["Zr", "8c", 0, 0.1751, 0.676], ["Co", "8b", 0.25, 0.25, 0.4272]], "relaxed_in": "r²SCAN", "starting_structure": "a calculated one from the Open Quantum Materials Database"}, "values": {"anisotropy_constant_MJ_per_m3": 0.066, "anisotropy_energy_meV_per_magnetic_atom": 0.023, "easy_axis": "b", "hard_axis": "a", "direction_is_clear_of_the_k_point_error": false, "orbital_moments_μB": {"spins along b": {"Co": 0.037}, "spins along c": {"Co": 0.042}}}, "ground_state": {"method": "r²SCAN", "program": "dft", "energy_above_hull_meV_per_atom": 68, "magnetic_order": "antiferromagnetic"}, "notes_on_the_results": {"notes": ["In the calculated order, spins are opposed in all of the Co–Co pairs at 2.79 Å. The real crystal's pattern can be another.", "Spin–orbit coupling is added to the collinear state by second variation. In r²SCAN the spin moments within atomic spheres are Co ±0.90 μB.", "The easiest direction comes out as b. Spins along c cost 0.0228 meV per magnetic atom more, and along a, the hardest, 0.0572. The barrier between the first two is K = 0.066 MJ/m³, to within about 0.040 from the k-points and how they are summed. K is too near its error, so which direction is easier isn't settled.", "In meV per magnetic atom, the energy along c less that along b is made of +0.0283 from spin–orbit coupling in second variation with smearing, −0.0057 from removing the smearing and +0.0002 from the dipolar fields between the atoms (without a sample's shape). Half the change in each element's spin–orbit energy is Hf +0.1236, Zr −0.0774, Co −0.0281. That splits what two elements cause together equally between them, and would add up to the first part if second order were exact.", "Orbital moments are means over a site's atoms, projected on orthogonalised (Löwdin) atomic orbitals, in second variation, and positive where parallel to the atom's spin.", "The elements' parts nearly cancel, so second variation may be far off a self-consistent result.", "The dipolar part is summed over the spin density of the run without spin–orbit coupling. It leaves out each atom's field on itself, taking an atom to be all the points that lie nearest to it. With touching spheres as the atoms, it would be +0.0001 meV per magnetic atom, in place of +0.0002.", "In its projected form, r²SCAN sees the spin density only along the direction that is being tested, so a tilt of the spins away from that direction has no exchange field. Symmetry lets the spins cant when they lie along some of these directions. The projected form leaves out the energy of that canting, which can exceed the whole anisotropy, and reverse its sign.", "The finest k-mesh has 1,440 points. The directions' energies are summed on it by tetrahedra, which have no smearing but converge more slowly with the k-mesh. The density, the spin and orbital moments and the elements' shares have a Gaussian smearing of 0.1 eV. The PAW data and the cutoff, of 561 eV, are the defaults of the DFT code."]}, "run_times": {"this_property": ["r²SCAN single point (12 atoms, 180 k-points, spin-polarised): 83 s on 8 vCPUs (Intel Xeon).", "NumPy and SciPy, dipolar sum over the spin density: 11 s on 8 vCPUs (Intel Xeon).", "r²SCAN single point with force-theorem magnetic anisotropy, continued from the converged state (12 atoms, 180 k-points, 1,440-point k-mesh for the non-self-consistent bands, spin-polarised): 16 min on 8 vCPUs (Intel Xeon).", "Together these used 2.4 vCPU-hours."]}}